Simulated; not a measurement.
{"material": "amorphous As₂₅Sb₁₄Se₆₁", "nominal_atomic_percent": {"As": 25.0, "Sb": 14.0, "Se": 61.0}, "how_its_cells_were_made": "A learned potential (a NEP) cooled 6 melts of about 100 atoms (starting temperature 1200 K) at 0.7 K/ps, under 0.3 GPa, and another, PET-MAD, annealed them. VASP, in r²SCAN+rVV10 without spin, then relaxed each glass's atoms and volume at 0 K. The melts were cooled under a load, which was chosen to bring six trial glasses near their measured densities. So fast a quench leaves more disorder than a real glass has, and the composition may really crystallise or unmix.", "cell": "Number 3 of 6. One cell's values scatter about the glass's.", "atoms_in_the_cell": {"As": 24, "Sb": 14, "Se": 60}, "structure": {"method": "A learned potential's quench, last relaxed in r²SCAN+rVV10 by our DFT code.", "cubic_cell_side_angstrom": 14.359, "positions_angstrom": {"As": [[4.79, 4.59, 6.18], [3.85, 0.06, 9.28], [11.54, 13.14, 11.84], [0.04, 2.93, 7.96], [3.73, 8.53, 12.61], [6.86, 8.43, 5.73], [11.98, 9.17, 6.49], [2.72, 4.53, 8.67], [7.33, 7.93, 13.16], [6.33, 13.16, 7.26], [9.76, 10.83, 9.52], [14.19, 10.17, 8.63], [12.46, 1.97, 2.27], [11.2, 3.21, 0.46], [4.61, 4.95, 12.45], [10.69, 7.24, 11.1], [2.5, 4.06, 3.61], [10.49, 1.31, 9.26], [8.08, 2.63, 1.92], [5.33, 4.81, 2.27], [8.19, 4.53, 12.23], [13.69, 10.83, 1.6], [14.17, 3.96, 12.94], [3.94, 10.02, 3.33]], "Sb": [[5.2, 13.19, 0.92], [1.1, 9.25, 4.91], [11.3, 9.88, 13.5], [12.64, 6.15, 1.6], [8.32, 2.34, 6.3], [14.1, 6.06, 9.94], [7.01, 11.22, 3.44], [4.18, 10.66, 9.19], [1.62, 13.18, 0.53], [9.6, 13.66, 2.23], [3.68, 1.81, 13.64], [12.91, 13.24, 7.1], [12.21, 5.76, 5.27], [8.3, 5.67, 7.76]], "Se": [[8.9, 8.67, 10.21], [6.46, 5.75, 11.09], [3.07, 4.85, 1.37], [4.03, 2.94, 11.25], [9.3, 12.06, 4.26], [6.25, 3.43, 0.53], [6.67, 11.05, 8.36], [8.65, 9.16, 0.49], [10.04, 12.16, 13.44], [10.21, 10.69, 7.13], [3.73, 12.59, 10.82], [3.29, 0.27, 2.0], [5.42, 9.27, 11.09], [0.77, 12.33, 8.13], [1.27, 9.25, 10.31], [12.8, 0.1, 0.75], [1.52, 8.57, 7.98], [7.33, 11.16, 0.83], [14.19, 6.55, 3.66], [6.28, 0.35, 9.11], [2.38, 11.49, 4.42], [13.73, 11.06, 13.57], [10.66, 1.17, 3.7], [10.19, 4.1, 6.82], [13.2, 6.11, 12.53], [7.18, 0.55, 2.73], [3.46, 11.44, 0.02], [10.98, 4.84, 3.18], [9.57, 14.1, 10.88], [11.94, 11.06, 10.5], [3.32, 2.8, 7.15], [14.3, 4.18, 0.99], [0.71, 5.17, 7.25], [13.18, 10.6, 4.86], [12.99, 2.4, 6.04], [4.56, 9.18, 5.6], [12.76, 0.42, 9.21], [3.88, 13.19, 7.17], [14.33, 0.53, 5.61], [7.51, 8.7, 3.45], [1.66, 0.38, 12.8], [7.09, 3.42, 8.34], [12.64, 12.88, 2.53], [3.29, 5.97, 4.84], [2.92, 6.41, 11.63], [7.12, 6.03, 5.38], [12.28, 2.42, 12.84], [12.0, 7.37, 9.08], [4.68, 2.94, 3.76], [5.23, 7.76, 0.03], [2.16, 8.53, 2.63], [9.85, 5.04, 10.54], [9.31, 1.78, 0.03], [13.01, 3.71, 9.76], [4.4, 6.13, 8.13], [11.66, 9.52, 1.71], [10.63, 7.83, 5.08], [8.76, 6.15, 13.97], [9.51, 0.26, 7.32], [5.7, 0.2, 13.18]]}}, "density": {"method": "The volume that VASP's r²SCAN+rVV10 gave after the learned potential's quench.", "known_error": "It was about 4% under the measured density in 32 chalcogenide glasses and films.", "g_per_cm3": 4.62}, "thermal_conductivity": {"method": "Calculated by the harmonic theory of Allen and Feldman, in r²SCAN+rVV10 without spin, by our plane-wave PAW DFT code. That relaxed the cell's atoms again at its volume, to 0.003 eV/Å, and found its force constants by perturbation theory, at 300 eV and Γ. They were interpolated to 4×4×4 wavevectors, with the long-ranged forces of the Born charges. A mode's diffusivity sums its couplings to the others by the heat flux, and we gave that sum's delta function a Gaussian's standard deviation of 0.36 meV, which is four spacings of the lower half of the modes. The modes have Bose–Einstein statistics, and the structure is frozen at every temperature. Anharmonicity, the long free paths of sound waves, any electrons' heat and a film's interfaces are left out.", "known_error": "It usually reads low, and it failed its check on changes. For about 35 chalcogenide glasses and films at room temperature, it gave a median of about 0.75 of the measured value, and 0.6 to 1.15 for eight in ten. Most bulk selenides read about 0.7, as did Ge₂Sb₂Te₅, the best-measured film, while one laboratory's films and two Te-rich glasses mostly read high. It followed the changes among bulk Ge–Ga–Se glasses, but among like tellurides it did worse than assuming none. Other temperatures are unchecked, and many such glasses soften or crystallise below 600 K.", "at_300_k_w_per_m_k": 0.142, "along_x_y_and_z_at_300_k_w_per_m_k": [0.141, 0.166, 0.12], "by_temperature_w_per_m_k": {"100 K": 0.127, "150 K": 0.136, "200 K": 0.139, "250 K": 0.141, "300 K": 0.142, "400 K": 0.143, "500 K": 0.144, "600 K": 0.144}}, "run_times": ["r²SCAN+rVV10 relaxation, perturbation theory with a field and Allen–Feldman sums in our DFT code (98 atoms): 1,161 s on 16 vCPUs (AMD EPYC)."]}